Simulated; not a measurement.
{"formula": "RhPt9Cu2", "space_group": "P4/mmm", "property": "magnetic ground state among collinear orders", "method": {"name": "r²SCAN", "program": "dft", "known_error": "On metals with no moment on V to Ni or in an f shell in our tests, it told rightly whether a magnet has a net moment or is an antiferromagnet in 4 of 7, gave moments to 7 of 18 that have no magnetic order, and made weak magnets' moments several times too large. Its competing phases and elements may have used any of our builds. Put on one zero, their energies agreed within 0.13 meV per atom in nine of ten, but about one magnetic run in fifty ended in another state."}, "notes": ["The moments are spins alone, and a site's is that within a sphere whose radius is about 0.4 of its atom's shortest bond.", "A label such as Pt1 counts that element's sites, in the structure's order.", "The values with spin–orbit coupling rest on a further run, with no atom moved and the spins started along c. All the others leave it out.", "The magnetic orders were compared without spin–orbit coupling, which is strong on Rh, and can change which is lowest.", "r²SCAN can give a metal moments that are too large, or that the real one lacks, and can choose the wrong order."], "caution": "Some of these results are doubtful; see the notes after them.", "structure": {"cell": {"a": 3.881, "c": 11.639}, "sites": [["Rh", "1a", 0, 0, 0], ["Pt", "1c", 0.5, 0.5, 0], ["Pt", "2e", 0, 0.5, 0.5], ["Pt", "2h", 0.5, 0.5, 0.3358], ["Pt", "4i", 0, 0.5, 0.1698], ["Cu", "2g", 0, 0, 0.3347]], "relaxed_in": "r²SCAN", "starting_structure": "a calculated one from the Alexandria database"}, "values": {"magnetic_order": "antiferromagnetic", "kind_of_order_is_decided_in_this_method": true, "net_moment_μB_per_formula_unit": 0.0, "site_moments_μB": {"Rh": [0.97, -0.97], "Pt1": [0.25, -0.25], "Pt3": [0.08, -0.08], "Pt4": [0.23, -0.23]}, "with_spin_orbit": {"sizes_of_spin_moments_μB": {"Rh": 0.85, "Pt": {"from": 0.0, "to": 0.19}}}, "without_it_on_the_same_k_points": {"sizes_of_spin_moments_μB": {"Rh": 0.97, "Pt": {"from": 0.0, "to": 0.24}}}, "list_of_orders": [{"order": "the ground state's order (spins opposed in none of the Rh–Rh pairs at 3.88 Å and all at 11.64 Å)", "energy_meV_per_magnetic_atom": -7.9}, {"order": "parallel spins", "energy_meV_per_magnetic_atom": 0}, {"order": "spins opposed in 1/4 of the Rh–Rh pairs at 3.88 Å and all at 11.64 Å", "energy_meV_per_magnetic_atom": 61}, {"order": "spins opposed in half of the Rh–Rh pairs at 3.88 Å and none at 11.64 Å", "energy_meV_per_magnetic_atom": 82}, {"order": "spins opposed in all of the Rh–Rh pairs at 3.88 Å and all at 11.64 Å (0.7 μB on Rh)", "energy_meV_per_magnetic_atom": 89}]}, "ground_state": {"method": "r²SCAN", "program": "dft", "energy_above_hull_meV_per_atom": 4}, "notes_on_the_results": {"notes": ["By their coarse meshes of k-points, the list's energies can be several meV off.", "Spins are parallel out to 10.98 Å, and opposed in 1/3 of the Rh–Rh pairs at 11.64 Å and in half at 12.27 Å. The spins form alternating (001) layers, 11.6 Å apart.", "This is the lowest state found from nine collinear starts. The list's distances and energies, per Rh, are from rougher runs with fewer k-points, on the structure relaxed from parallel spins. With the full k-points, and relaxed only where that promised a gain, this state lies 7.1 meV per Rh below parallel spins. Relaxing this order promised next to no gain, so its structure is the one to which the parallel start relaxed. The list leaves out further states, from +86 up."]}}